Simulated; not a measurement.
{"formula": "YPoBr", "space_group": "Pmmn", "property": "refractive index and optical absorption", "method": {"name": "r²SCAN with spin–orbit coupling, by independent particles, with the shift that would give HSE06's gap without the coupling, and without excitons, local fields or phonons", "program": "dft", "known_error": "In our tests it missed 15 measured gaps of compounds of Tl, Pb or Bi by 0.4 eV on average, mostly too low, and eight refractive indices were 4% too high."}, "notes": ["Each transition is smeared by 0.1 eV, which limits how well an onset is placed.", "Local fields would lower the index and the absorption most for light polarised perpendicular to its layers. In our tests on four layered semiconductors, that index less the one within the layers was 0.2 to 0.6 too high, so a large birefringence may be half the real one, and a small one many times too small or of the wrong sign.", "The remaining notes are on the crystal's structure and ground state.", "Nearly all the compounds of Po from which the hull is built are copies of like elements' compounds, so a missing competing phase is likelier than usual.", "Without spin–orbit coupling, the gap in r²SCAN+rVV10 of a compound of Pb, Bi or Po can be far wider than the real one, as it is in PbTe and Bi₂Te₃.", "With spin–orbit coupling a gap in r²SCAN+rVV10 is usually too narrow, so it needn't be nearer the real one than the gap without."], "caution": "Some of these results are doubtful; see the notes after them.", "structure": {"origin_choice": 2, "cell": {"a": 4.243, "b": 6.234, "c": 8.184}, "sites": [["Y", "2a", 0.25, 0.25, 0.1449], ["Po", "2b", 0.25, 0.75, 0.1416], ["Br", "2b", 0.25, 0.75, 0.6285]], "relaxed_in": "r²SCAN+rVV10", "starting_structure": "a guess, made by putting other elements into another crystal's structure, with its cell estimated from like compounds, by learned potentials and a fit to DFT's volumes"}, "values": {"refractive_index_at_long_wavelengths": 2.58, "electronic_permittivity": 6.67, "refractive_index_at_589_nm": 3.3, "refractive_index_at_589_nm_by_polarisation": {"along a": 3.3, "along b": 3.85, "along c": 2.65}, "birefringence_at_long_wavelengths": 0.499, "birefringence_at_589_nm": 1.205, "abbe_number": null, "onset_of_direct_absorption_at_1_per_μm_eV": 1.93, "onset_above_band_gap_eV": 0.88, "onset_of_direct_absorption_at_10_per_μm_eV": 2.25, "direct_absorption_at_589_nm_per_μm": 4.3, "efficiency_of_an_ideal_solar_cell_0.5_μm_thick_by_direct_absorption_percent": 11.7}, "ground_state": {"method": "r²SCAN+rVV10", "program": "dft", "energy_above_hull_meV_per_atom": 28, "magnetic_order": "none"}, "notes_on_the_results": {"notes": ["Every transition is moved up by 0.32 eV, which without the coupling would make the least direct gap 1.72 eV, as in HSE06. The coupling narrows r²SCAN's least direct gap by 0.44 eV, to 0.96 eV, which the shift makes 1.28 eV. It narrows r²SCAN's band gap by 0.40 eV, and the same change turns the 1.44 eV in HSE06 into 1.04 eV.", "Direct absorption that is under 1 per μm, but can still matter in a thick piece, begins at the least direct gap of 1.28 eV. The absorption at 589 nm is rough: near that height above the edge, a sum on this k-mesh without the coupling is up to 20% off the converged absorption. The absorption that is given below without the coupling is the converged one.", "Some polarisation reaches 1 per μm at 1.89 eV, and at 2.16 eV all of them do, a spread of 0.27 eV. By axis, it is first reached at 1.98 eV along a, 1.89 eV along b and 2.16 eV along c.", "Up to 8 eV, the mean ε₂, smoothed by 0.1 eV, has peaks of 7.7 at 2.6 eV, 6.2 at 5.3 eV and 6.4 at 6.4 eV.", "Light of 589 nm lies above the direct gap, so the index there is the real part of a complex one, which we haven't tested and which can change fast with the wavelength. The mean index rises by 0.0798 from 656 to 486 nm, for an Abbe number of 28.9, which doesn't count, since the crystal absorbs at or near those wavelengths.", "Sunlight (AM1.5G) offers 45.9 mA/cm² above the band gap of 1.04 eV, of which a film 500 nm thick on a mirror, with no reflection at its front, absorbs 17.4 by direct transitions. With only the radiative loss of a perfect absorber with that gap, a film's efficiency would be 11.7%.", "Without the coupling, by the same functional and shift, absorption would reach 1 per μm at 2.33 eV, which is 0.89 eV above its band gap of 1.44 eV; the spread between polarisations would be 0.55 eV; at 589 nm the absorption would be 0.05 per μm and the index 2.90; a film's efficiency would be 9.4%."]}, "run_times": {"this_property": ["r²SCAN single point, 2 runs (6 atoms): 7 s (54 k-points) and 14 s (200 k-points) on 4 vCPUs (Intel Xeon).", "r²SCAN single point with band energies, 2 runs (6 atoms, 54 k-points): 8 s (bands at 73 k-points) and 9 s (bands at 12 k-points) on 4 vCPUs.", "HSE06 single point with band energies (6 atoms, 108 k-points, bands at 2 k-points): 19 s on 16 vCPUs (AMD EPYC).", "r²SCAN+SOC single point with band energies (6 atoms, 54 k-points, with a search for the band edges over many further k-points): 2.6 min on 16 vCPUs (Intel Xeon).", "r²SCAN+SOC single point with independent-particle optics (6 atoms, 192 k-points, 5,184-point k-mesh for the optics, 96 empty bands): 13 min on 32 vCPUs (AMD EPYC).", "r²SCAN single point with independent-particle optics (6 atoms, 192 k-points, 5,184-point k-mesh for the optics, 48 empty bands): 73 s on 16 vCPUs (AMD EPYC).", "r²SCAN single point with independent-particle optics (6 atoms, 90 k-points, 48 empty bands, k·p interpolation between the k-points): 3.3 min on 4 vCPUs (Intel Xeon).", "Together these used 8.2 vCPU-hours."]}}